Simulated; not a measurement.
{"formula": "Cs2V4O9", "space_group": "I-42d", "property": "electric field gradients and quadrupole couplings", "method": {"name": "r²SCAN+U (U = 1 eV on V)", "program": "dft", "known_error": "In our tests on 74 crystals, none a known magnet or with a U, 83 quadrupole couplings lay typically 10% from the measured ones, but small ones can be far off, and in four salts with nearly degenerate d orbitals Fe's Mössbauer splittings were mostly 1.6 to 3 times too large."}, "notes": ["The gradients are for atoms at rest. Vzz is the tensor's principal value of largest size. A coupling is the size of eQVzz/h, for the isotope's tabulated quadrupole moment Q (Stone, IAEA, INDC(NDS)-0833, 2021). A site's number counts its element's sites in the structure's order.", "The gradients are those of the magnetic state, whose order, uneven filling of the orbitals or slight distortion can give a site a gradient or an asymmetry that the structure's symmetry forbids. Where it makes a site's atoms differ, the largest is given. An NQR line leaves out the hyperfine field of that order, which would split it.", "The remaining notes are on the crystal's structure and ground state.", "r²SCAN+U can choose the wrong magnetic order, or give one to a crystal that really has none.", "A U can give moments to a compound with one d electron that really has none, as it does the metal SrVO₃, and VO₂, whose ions really pair."], "caution": "Some of these results are doubtful; see the notes after them.", "values": {"sites": {"Cs": {"Vzz_1e21_V_per_m2": 1.96, "asymmetry": 0.74, "isotope": "133Cs", "quadrupole_coupling_size_MHz": 0.162, "highest_NQR_line_MHz": 0.033}, "V": {"Vzz_1e21_V_per_m2": 7.25, "asymmetry": 0.12, "Vzz_axis": "towards a neighbouring O", "isotope": "51V", "quadrupole_coupling_size_MHz": 9.11, "highest_NQR_line_MHz": 1.95}, "O1": {"Vzz_1e21_V_per_m2": -1.93, "asymmetry": 0.0, "isotope": "17O", "quadrupole_coupling_size_MHz": 1.19, "highest_NQR_line_MHz": 0.358}, "O2": {"Vzz_1e21_V_per_m2": 2.39, "asymmetry": 0.69, "isotope": "17O", "quadrupole_coupling_size_MHz": 1.48, "highest_NQR_line_MHz": 0.412}, "O3": {"Vzz_1e21_V_per_m2": -0.69, "asymmetry": 0.92, "isotope": "17O", "quadrupole_coupling_size_MHz": 0.429, "highest_NQR_line_MHz": 0.115}}}, "structure": {"cell": {"a": 5.731, "c": 30.554}, "sites": [["Cs", "8d", 0.2708, 0.25, 0.125], ["V", "16e", 0.1426, 0.7103, 0.0241], ["O", "4a", 0, 0, 0], ["O", "16e", 0.121, 0.6849, 0.4836], ["O", "16e", 0.2149, 0.7359, 0.1753]], "relaxed_in": "r²SCAN+U (U = 1 eV on V)", "starting_structure": "a calculated one from the Materials Project"}, "ground_state": {"method": "r²SCAN+U", "program": "dft", "energy_above_hull_meV_per_atom": 0, "magnetic_order": "antiferromagnetic", "kind_of_order_is_decided_in_this_method": false}, "notes_on_the_results": {"notes": ["Among the atoms of V, Vzz lies along 8 different directions.", "By Löwdin's projections, V's d orbitals hold 3.29 electrons, and dxy + dx²−y² − (dxz + dyz)/2 − dz² is +0.35, with z along the axis of Vzz. These counts move charge from anions to cations, so they compare only between sites with like neighbours, and to about 0.03 electron. A positive imbalance makes Vzz more positive, but uneven p orbitals, which aren't counted, often outweigh it.", "Where the asymmetry is near 1, Vzz's sign and axis say little.", "The remaining notes are on the crystal's structure and ground state.", "The magnetic order is undecided, since the lowest states are too close to rank with confidence.", "The electrons with a U may settle in several states, and this is the lowest that a search found in this cell."]}, "run_times": {"this_property": ["r²SCAN+U single point with electric field gradients (60 atoms, 64 k-points, spin-polarised): 3.3 min on 16 vCPUs (AMD EPYC).", "r²SCAN+U single point (60 atoms, 64 k-points, spin-polarised): 4.6 min on 16 vCPUs (AMD EPYC).", "Together these used 2.1 vCPU-hours."]}}